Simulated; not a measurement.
{"formula": "Co10GaB3", "space_group": "Fm-3m", "property": "relaxed structure and formation energy", "method": {"name": "r²SCAN", "program": "dft", "known_error": "On magnetic metals in our tests, it missed measured formation enthalpies by 0.08 eV per atom and volumes by 2% on average. Its competing phases and elements may have used any of our builds. Put on one zero, their energies agreed within 0.13 meV per atom in nine of ten, but about one magnetic run in fifty ended in another state."}, "notes": ["A learned potential took the relaxation's first steps, and DFT finished it. No distortion of lower symmetry was looked for, except any that an order of spins or orbitals brings, so the crystal may be unstable against one.", "The hull is built from a list of measured and predicted phases of these elements, in the same method. Most of those were relaxed by a learned potential and then loosely by DFT, which in a few left the potential's cell as it was.", "In our tests the cohesive energies of 22 transition metals missed by 0.4 eV per atom on average, and a compound carries its elements' errors in proportion.", "The states at the Fermi level are averaged over about 0.1 eV.", "A label such as Co1 counts that element's sites, in the structure's order.", "Our list of phases has no other structure of this formula, so none was compared.", "r²SCAN puts the magnetic metals Cr, Fe and Co too low in energy beside many of their compounds, so one that has been made can seem unstable, most of all where that element is among its competing phases. In our tests, the formation energies of CoSb, Co₂P, Zr₂Co, HfCo₂, FeGe, FeSi and Cr₃Si lay about 0.1 to 0.2 eV per atom above measured ones, but those of Pt's alloys with Cr or Fe (CrPt₃, FePt, FePt₃ and Fe₃Pt) lay about as far below.", "r²SCAN can give a metal moments that are too large, or that the real one lacks, and can choose the wrong order."], "values": {"formation_energy_eV_per_atom": -0.086, "energy_above_hull_meV_per_atom": 64, "cohesive_energy_eV_per_atom": 4.99, "band_gap_eV": 0.0, "states_at_fermi_level_per_eV_per_atom": 0.92, "unenhanced_sommerfeld_coefficient_mJ_per_K2_per_mol_of_atoms": 2.17, "density_g_per_cm3": 8.27, "volume_Å3_per_atom": 9.92, "magnetic_order": "ferromagnetic", "kind_of_order_is_decided_in_this_method": true, "net_moment_μB_per_formula_unit": 12.67, "dimensions_of_bonding": 3, "is_polar": false, "nearest_neighbours_Å": {"Co–B": 2.02, "Co–Ga": 2.36}, "neighbours": {"Co1": "3 B at 2.02 Å, 1 Ga at 2.36 Å and 9 Co (3 at 2.45 and 6 at 2.58 Å)", "Co2": "2 B at 2.10 Å (158° apart), 9 Co (1 at 2.42, 4 at 2.45 and 4 at 2.58 Å) and 2 Ga at 2.86 Å", "Ga": "16 Co (4 at 2.36 and 12 at 2.86 Å)", "B": "8 Co (4 at 2.02 and 4 at 2.10 Å) [BCo₈ square antiprism]"}, "lowest_mixture_of_other_formulas": [{"formula": "CoB", "space_group": "Pnma", "share_of_atoms": 0.429, "formation_energy_eV_per_atom": -0.287, "structure_is_from": "the Materials Project"}, {"formula": "Co", "share_of_atoms": 0.429}, {"formula": "CoGa", "space_group": "Pm-3m", "share_of_atoms": 0.143, "formation_energy_eV_per_atom": -0.189, "structure_is_from": "the Materials Project"}], "energy_above_that_mixture_meV_per_atom": 64}, "structure": {"cell": {"a": 10.356}, "sites": [["Co", "32f", 0.3816, 0.3816, 0.3816], ["Co", "48h", 0, 0.1676, 0.1676], ["Ga", "8c", 0.25, 0.25, 0.25], ["B", "24e", 0.2812, 0, 0]], "relaxed_in": "r²SCAN", "before_relaxation": {"source": "a calculated one from the Alexandria database", "space_group": "Fm-3m", "cell": {"a": 10.419}, "sites": [["Co", "32f", 0.3821, 0.3821, 0.3821], ["Co", "48h", 0, 0.1671, 0.1671], ["Ga", "8c", 0.25, 0.25, 0.25], ["B", "24e", 0.278, 0, 0]]}}, "notes_on_the_results": {"notes": ["The formation energy is relative to ferromagnetic fcc Co (lower in r²SCAN than its usual form), α-Ga and α-rhombohedral B."]}, "run_times": {"relaxation_and_ground_state": ["The learned potential PET-OMat, first guess at the structure, which DFT may not use (28 atoms): 8 s on 4 vCPUs (Intel Xeon).", "r²SCAN single point, 2 runs (28 atoms, spin-polarised): 19 s (4×4×4 k-mesh) and 85 s (7×7×7 k-mesh) on 4 vCPUs.", "r²SCAN relaxation (28 atoms, 5×5×5 k-mesh, spin-polarised, 7 steps): 15 s on 16 vCPUs (AMD EPYC).", "r²SCAN single point, 4 runs (28 atoms, 6×6×6 k-mesh, light settings): from 9 s to 50 s (spin-polarised) on 4 vCPUs, summing to 2.0 min.", "r²SCAN single point, 3 runs (spin-polarised, light settings): from 3 s (28 atoms, 6×6×6 k-mesh) to 4 s (56 atoms, 108 k-points) on one H100 GPU, summing to 11 s.", "r²SCAN single point, 4 runs (spin-polarised): from 27 s (56 atoms, 108 k-points, light settings) to 5.3 min (28 atoms, 6×6×6 k-mesh, light settings) on 16 vCPUs, summing to 9.2 min.", "r²SCAN relaxation, 2 runs (spin-polarised, 7 steps): 46 s (56 atoms, 72 k-points) and 5.0 min (28 atoms, 5×5×5 k-mesh) on 16 vCPUs (AMD EPYC).", "r²SCAN single point with band energies (28 atoms, 7×7×7 k-mesh, bands at 47 k-points, spin-polarised): 94 s on 4 vCPUs (AMD EPYC 9R14).", "Together these used 4.4 vCPU-hours and 11 s of an H100."]}}